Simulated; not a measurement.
{"formula": "Cs2AgInCl6", "space_group": "Fm-3m", "property": "relaxed structure and ground state", "method": {"name": "PBEsol", "program": "dft", "in_general": "The crystal is relaxed with density functional theory in a plane-wave PAW code, using PBEsol, a GGA functional, with spin. DFT starts from a learned potential's guess (PET-MAD or PET-OMat) where that lies near the starting structure, and from the starting structure too where the guess goes far. A few collinear magnetic orders are tried wherever a moment survives, and the relaxation keeps the starting symmetry unless such an order lowers it. All this is at 0 K, for perfectly ordered crystals, without zero-point energy, spin–orbit coupling, a Hubbard U or long-range dispersion forces."}, "structure": {"cell": {"a": 10.384}, "sites": [["Cs", "8c", 0.25, 0.25, 0.25], ["Ag", "4a", 0, 0, 0], ["In", "4b", 0.5, 0.5, 0.5], ["Cl", "24e", 0.2562, 0, 0]], "relaxed_in": "PBEsol", "starting_structure": "a measured one from the Crystallography Open Database", "before_relaxation": {"space_group": "Fm-3m", "cell": {"a": 10.469}, "sites": [["Cs", "8c", 0.25, 0.25, 0.25], ["Ag", "4a", 0, 0, 0], ["In", "4b", 0.5, 0.5, 0.5], ["Cl", "24e", 0.2602, 0, 0]]}}, "values": {"volume_Å3_per_atom": 27.99, "density_g_per_cm3": 4.16, "formation_energy_eV_per_atom": -1.452, "band_gap_eV": 0.79, "least_direct_gap_eV": 0.79, "magnetic_order": "none"}, "measured": ["Measured at 213 K: a = 10.469 Å (Tran et al., Materials Horizons, 2017; COD 1546186). The relaxed volume is 2.4% smaller. In the measured cell, the relaxed fractional coordinates put every atom within 0.05 Å of its measured place."], "notes_on_the_results": {"notes": ["Relaxed Cs₂AgInCl₆: space group Fm-3m, 10 atoms in the primitive cell, 27.99 Å³ per atom, 4.16 g/cm³", "Neighbours: Cs has 12 Cl at 3.67 Å [CsCl₁₂ cuboctahedron]. Ag has 6 Cl at 2.66 Å [AgCl₆ octahedron]. In has 6 Cl at 2.53 Å [InCl₆ octahedron]. Cl has 1 In at 2.53 Å, 1 Ag at 2.66 Å (In–Cl–Ag 180°) and 4 Cs at 3.67 Å.", "Formation energy: −1.452 eV per atom, from bcc Cs (space group Im-3m), fcc Ag (space group Fm-3m), tetragonal In (space group I4/mmm) and Cl₂ molecules.", "Magnetism: no moments survive from a start with parallel spins.", "Band gap (PBEsol): 0.79 eV, direct, at Γ."]}, "run_times": {"this_calculation": ["PBEsol single point, 3 runs (10 atoms): from 6 s (3×3×3 k-mesh, spin-polarised) to 7 s (6×6×6 k-mesh) on 4 vCPUs (Intel Xeon), summing to 19 s.", "PBEsol relaxation (10 atoms, 4×4×4 k-mesh, 5 steps): 8 s on 4 vCPUs (Intel Xeon).", "PBEsol single point with band energies, 2 runs (10 atoms, 5×5×5 k-mesh): 7 s (bands at 2 k-points) and 8 s (bands at 32 k-points) on 4 vCPUs (Intel Xeon).", "Together these used 2.8 vCPU-minutes."]}}